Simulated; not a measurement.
{"formula": "ZnGeP2", "space_group": "I-42d", "property": "band gap", "method": {"name": "HSE06, without phonons or spin–orbit coupling, but for the values that name the coupling", "program": "dft", "known_error": "In our tests on 150 semiconductors to which it gave 1 to 4 eV, HSE06 missed the measured gap by 0.3 eV on average, and was up to about 1 eV too narrow in ionic ones."}, "notes": ["HSE06's band edges were sought on its k-mesh, at points where the ground state's bands lie at or near their edges, and where its own levels pointed to a narrower gap. So a place that symmetry doesn't fix is usually taken from those bands, and is only rough.", "Coordinates of k are in the reciprocal axes of the conventional cell."], "caution": "The crystal's structure or ground state is in some doubt; see the notes after the results.", "values": {"band_gap_eV": 1.89, "gap_type": "indirect", "valence_top_at": "Γ", "conduction_bottom_at": "near k = (0.14, 0, 1)", "least_direct_gap_eV": 2.04, "least_direct_gap_at": "Γ", "band_gap_with_spin_orbit_eV": 1.88}, "measured": ["The measured band gap is about 2 eV, an indirect or pseudo-direct gap, at room and liquid-nitrogen temperatures, by optical absorption, on a single crystal, taken here to be of the form with space group I-42d (Miller, thesis, 1974).", "A measured gap includes the effects of vibrations and of spin–orbit coupling, which usually narrow it, and an optical one is lower again by the exciton's binding. Where the gap is indirect, a value that isn't said to be direct or indirect may be the lowest direct gap.", "Measured: band gap 2.0 eV (single crystal, absorption edge and electroreflectance).", "Measured: band gap 2.2 eV (chalcopyrite, 298 K).", "Measured: smallest direct gap 2.39 eV (300 K, reflectance spectra).", "Measured: smallest direct gap 2.34 eV (chalcopyrite, 298 K, at Gamma).", "Measured: smallest direct gap 2.37 eV (chalcopyrite, 298 K)."], "structure": {"cell": {"a": 5.447, "c": 10.73}, "sites": [["Zn", "4a", 0, 0, 0], ["Ge", "4b", 0, 0, 0.5], ["P", "8d", 0.2542, 0.25, 0.125]], "relaxed_in": "r²SCAN", "starting_structure": "a measured one from the Crystallography Open Database"}, "ground_state": {"method": "r²SCAN", "program": "dft", "energy_above_hull_meV_per_atom": 0, "band_gap_eV": 1.43, "magnetic_order": "none"}, "notes_on_the_results": {"notes": ["The gap with spin–orbit coupling is HSE06's, less the 0.01 eV that the coupling takes from the gap in r²SCAN on this structure.", "The remaining notes are on the crystal's structure and ground state.", "Learned potentials relaxed some other structures of this formula and put them higher, and DFT didn't calculate them, so one may still be lower."]}, "run_times": {"this_property": ["HSE06 single point with band energies (8 atoms, 5×5×5 k-mesh, bands at 3 k-points): 1.7 min on 16 vCPUs (Intel Xeon).", "r²SCAN+SOC single point with band energies (8 atoms, 75 k-points, with a search for the band edges): 1.9 min on 16 vCPUs (Intel Xeon).", "Together these used 58 vCPU-minutes.", "Of these, the runs added for a study of the band edges with spin–orbit coupling used 30 vCPU-minutes."]}}